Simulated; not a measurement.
{"formula": "Sr2RhTaO6", "space_group": "I4/m", "property": "infrared spectrum", "method": {"name": "r²SCAN, from the harmonic vibrations at Γ and the Born charges", "program": "dft", "known_error": "In our tests of r²SCAN on 200 measured infrared and Raman lines of 41 crystals, half of the frequencies were within 1.6% and nine in ten within 7%, soft ones worst, but no intensity was compared with a measurement."}, "notes": ["By symmetry, the optical modes are 3Ag + 3Bg + 3Eg, seen in Raman spectra alone; 4Au + 5Eu, seen in infrared spectra alone; and Bu, seen in neither.", "Only a few kinds of bond are examined in naming a mode's motion, so it may also stretch others.", "An imaginary frequency means that in r²SCAN the crystal would distort along that vibration.", "The lines are at their harmonic, transverse frequencies, and a negative one is imaginary. Stability away from Γ wasn't calculated. Intensities are areas, averaged over directions and for a mole of the formula as it's written. A relative one has the largest as 100, and is null where symmetry forbids the line. Brackets give the direction of the field that is absorbed. Only the main shares of the kinetic energy are given.", "The values leave out spin–orbit coupling.", "The remaining notes are on the crystal's structure and ground state.", "In our tests on compounds of Rh, Ir, Pd, Pt or Au with oxygen or a halogen, the gap in r²SCAN was typically 30 to 50% narrower than HSE06's, which may itself be too wide."], "values": {"infrared_active_lines": 9, "strongest_line_cm-1": null, "as_calculated_for_the_unstable_structure": {"strongest_line_cm-1": 588, "its_intensity_km_per_mol": 4977, "total_intensity_km_per_mol": 12520, "highest_polar_longitudinal_frequency_cm-1": 771, "lines": [{"frequency_cm-1": -38, "symmetry": "Eg", "relative_intensity": null, "raman_active": true, "kinetic_energy": "O 94%"}, {"frequency_cm-1": 127, "symmetry": "Eu (⊥ c)", "relative_intensity": 10, "raman_active": false, "kinetic_energy": "Sr 68%"}, {"frequency_cm-1": 137, "symmetry": "Eg", "relative_intensity": null, "raman_active": true, "kinetic_energy": "Sr 94%"}, {"frequency_cm-1": 144, "symmetry": "Bg", "relative_intensity": null, "raman_active": true, "kinetic_energy": "Sr 100%"}, {"frequency_cm-1": 149, "symmetry": "Au (∥ c)", "relative_intensity": 4, "raman_active": false, "kinetic_energy": "Sr 68%"}, {"frequency_cm-1": 181, "symmetry": "Ag", "relative_intensity": null, "raman_active": true, "kinetic_energy": "O 100%"}, {"frequency_cm-1": 255, "symmetry": "Eu (⊥ c)", "relative_intensity": 25, "raman_active": false, "kinetic_energy": "Ta 53%, Rh 29%, O 18%"}, {"frequency_cm-1": 256, "symmetry": "Au (∥ c)", "relative_intensity": 11, "raman_active": false, "kinetic_energy": "Ta 51%, Rh 38%"}, {"frequency_cm-1": 283, "symmetry": "Eu (⊥ c)", "relative_intensity": 0, "raman_active": false, "kinetic_energy": "O 95%"}, {"frequency_cm-1": 315, "symmetry": "Bu", "relative_intensity": null, "raman_active": false, "kinetic_energy": "O 100%"}, {"frequency_cm-1": 347, "symmetry": "Eu (⊥ c)", "relative_intensity": 30, "raman_active": false, "kinetic_energy": "O 64%, Rh 35%"}, {"frequency_cm-1": 358, "symmetry": "Au (∥ c)", "relative_intensity": 18, "raman_active": false, "kinetic_energy": "O 70%, Rh 29%"}, {"frequency_cm-1": 393, "symmetry": "Bg", "relative_intensity": null, "raman_active": true, "kinetic_energy": "O 100%"}, {"frequency_cm-1": 398, "symmetry": "Eg", "relative_intensity": null, "raman_active": true, "kinetic_energy": "O 100%"}, {"frequency_cm-1": 588, "symmetry": "Eu (⊥ c)", "relative_intensity": 100, "raman_active": false, "kinetic_energy": "O 95%", "motion": "stretches Rh–O and Ta–O"}, {"frequency_cm-1": 594, "symmetry": "Au (∥ c)", "relative_intensity": 52, "raman_active": false, "kinetic_energy": "O 95%", "motion": "stretches Rh–O and Ta–O"}, {"frequency_cm-1": 729, "symmetry": "Bg", "relative_intensity": null, "raman_active": true, "kinetic_energy": "O 100%", "motion": "stretches Ta–O and Rh–O"}, {"frequency_cm-1": 732, "symmetry": "Ag", "relative_intensity": null, "raman_active": true, "kinetic_energy": "O 100%", "motion": "stretches Ta–O and Rh–O"}, {"frequency_cm-1": 847, "symmetry": "Ag", "relative_intensity": null, "raman_active": true, "kinetic_energy": "O 100%", "motion": "stretches Ta–O and Rh–O"}]}}, "structure": {"cell": {"a": 5.593, "c": 8.001}, "sites": [["Sr", "4d", 0, 0.5, 0.25], ["Rh", "2a", 0, 0, 0], ["Ta", "2b", 0, 0, 0.5], ["O", "4e", 0, 0, 0.2534], ["O", "8h", 0.2157, 0.2913, 0]], "relaxed_in": "r²SCAN", "starting_structure": "a calculated one, made by putting other elements into a structure from the Materials Project or the Crystallography Open Database and relaxing it with the learned potential PET-OMat"}, "ground_state": {"method": "r²SCAN", "program": "dft", "energy_above_hull_meV_per_atom": 0, "magnetic_order": "none"}, "notes_on_the_results": {"notes": ["No line or strength counts as a value, since the structure is unstable.", "The Born charges, as means over directions and each element's atoms, are 2.59 for Sr, 2.78 for Rh, 8.12 for Ta and −2.68 for O. A line's dipole needn't follow from the mean Born charges, since their principal values run from −5.00 to −1.50 for O."]}, "run_times": {"this_property": ["r²SCAN DFPT Γ-point phonons, permittivity and Born charges with their ground state (10 atoms, 5×5×5 k-mesh, further k-points of its own for the field's response): 26 s on 16 vCPUs (AMD EPYC)."]}}